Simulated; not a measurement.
{"formula": "GaAlTe3", "space_group": "Cc", "property": "large polarons", "method": {"name": "r²SCAN+rVV10, by Fröhlich's model and Feynman's solution of it, from the band masses, the Born charges and the vibrations at Γ, with the response to a field in r²SCAN", "program": "dft", "known_error": "In our tests on six simple semiconductors and halides, the electrons' coupling lay within 20% of the value that follows from measurements in five (listed by Devreese, arXiv:cond-mat/0004497) and was half of it in CuCl (whose measured phonon we took from memory), and holes, edges of d or f bands and compounds of Pb, Bi or Po weren't tested."}, "notes": ["Spin–orbit coupling is left out. Where an edge is made of the levels of Te, other than s levels, it can change that carrier's mass severalfold, and the other values change with the mass.", "Masses are in electron masses, at the polar phonons' energy from each band edge, and α is the Fröhlich coupling. The model leaves out short-range forces, which can trap a carrier whatever its α.", "Here k is in the reciprocal vectors of the cell that is given.", "The remaining notes are on the crystal's structure and ground state.", "Without spin–orbit coupling, a narrow gap in r²SCAN+rVV10 of a compound of Sb, Te, Hg or Tl can be too wide as well as too narrow.", "With spin–orbit coupling a gap in r²SCAN+rVV10 is usually too narrow, so it needn't be nearer the real one than the gap without."], "caution": "Some of these results are doubtful; see the notes after them.", "structure": {"cell": {"a": 7.243, "b": 12.686, "c": 7.218, "beta": 108.55}, "sites": [["Ga", "4a", 0, 0.2505, 0], ["Al", "4a", 0.0284, 0.0866, 0.5042], ["Te", "4a", 0.3623, 0.4225, 0.6183], ["Te", "4a", 0.3894, 0.2375, 0.1119], ["Te", "4a", 0.3994, 0.083, 0.6456]], "relaxed_in": "r²SCAN+rVV10", "starting_structure": "a calculated one, made by putting other elements into a structure from the Materials Project or the Crystallography Open Database and relaxing it with the learned potential PET-OMat"}, "values": {"electron_frohlich_coupling": 0.385, "electron_polaron_binding_meV": 8.5, "electron_polaron_mass_m_e": 0.25, "hole_frohlich_coupling": 0.558, "hole_polaron_binding_meV": 13, "hole_polaron_mass_m_e": 0.49, "mean_longitudinal_polar_phonon_meV": 22}, "ground_state": {"method": "r²SCAN+rVV10", "program": "dft", "energy_above_hull_meV_per_atom": 2, "magnetic_order": "none"}, "notes_on_the_results": {"notes": ["ε∞ is 8.62 and ε₀ is 11.7, and 1/ε∞ − 1/ε₀, as a mean over directions, is 0.0298. The longitudinal polar modes that screen most lie between 6 and 44 meV. One mean stands for them only roughly.", "Electrons, at a point near k = (0.35, 1, −0.34): the conductivity mass is 0.24, and α uses ⟨√m⟩² = 0.24. Summed over the polar modes, α is 0.38, and with a mean phonon of 22 meV the length √(ħ/2mω) is 27.0 Å. The polaron is bound by 8.5 meV, and its mass is 0.25.", "Holes, at Γ: the conductivity mass is 0.42, and α uses ⟨√m⟩² = 0.58. Summed over the polar modes, α is 0.56, and with a mean phonon of 23 meV the length √(ħ/2mω) is 16.9 Å. The polaron is bound by 13.0 meV, and its mass is 0.49. With the band's anisotropy, the coupling adds to the polaron's mass, to first order, as α = 0.93 would in a round band. By direction and band, the masses run from about 0.14 to 2.9 or more, so one mass stands for them only roughly. Another valley at the zone-boundary point k = (0, 1, 0), 0.14 eV further from the gap, is left out.", "Each band within 0.12 eV of an edge is calculated out to 0.4 Å⁻¹ from it, and interpolated smoothly between the calculated directions. The conductivity mass is from the carriers' mean squared speed in those bands, by Boltzmann's weights. Their kT is set to two fifths of the phonons' energy, so that a parabolic band's current would be carried at that energy.", "For the coupling and the range of masses, a band is taken as a parabola in each direction, which understates α and the polaron's mass where it flattens further out. Where it doesn't reach the phonons' energy, the parabola is fitted where it comes nearest to that, and is rough. In the coupling, a split-off band counts by its Boltzmann factor at 300 K, or is left out if it's over 0.04 eV away and flat in some direction. A polaron's mass is the conductivity mass times the factor that Feynman's whole solution gives for the ellipsoid that best fits its band.", "With so narrow a calculated gap, ε∞ and a light band's mass can be far off, and the polarons' values with them."]}, "run_times": {"this_property": ["r²SCAN+rVV10 finite-difference Γ-point phonons with their ground state (10 atoms, 80 k-points): 2.4 min on 16 vCPUs (AMD EPYC).", "r²SCAN DFPT permittivity and Born charges with their ground state (10 atoms, 80 k-points, 7×7×7 k-mesh for the density and further k-points of its own for the field's response): 2.1 min on 16 vCPUs (AMD EPYC).", "r²SCAN+rVV10 single point with band energies, 2 runs (10 atoms, 36 k-points): 16 s (bands at 105 k-points) and 18 s (bands at 197 k-points) on 16 vCPUs (AMD EPYC).", "r²SCAN+rVV10 single point with band energies, 3 runs (10 atoms, 36 k-points): from 13 s to 14 s (both of those: bands at 5 k-points) on 4 vCPUs (AMD EPYC), summing to 41 s.", "r²SCAN+rVV10 single point with band energies (10 atoms, 36 k-points, bands at 169 k-points): 94 s on 4 vCPUs (Intel Xeon).", "Together these used 89 vCPU-minutes."]}}